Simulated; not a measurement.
{"formula": "SrCu2In5", "space_group": "Immm", "property": "optical response and colour of a metal", "method": {"name": "r²SCAN", "program": "dft", "known_error": "In our tests on 21 metals, its reflectance near 633 nm missed the measured one by 4 percentage points in the median, but by 19 to 28 in copper, TiN and AuAl₂, and in an earlier test by 38 in VN."}, "notes": ["The spectrum is that of independent particles, without local fields or spin–orbit coupling. The free electrons' damping isn't calculated, but taken as 0.1 eV. The transitions between bands are smeared by 0.1 eV, and their lifetimes, which would smooth peaks and dips, are left out.", "A reflectance is a flat surface's at normal incidence, and the colour is that of its mirror reflection in daylight. They and ε are means over polarisations. The film is free-standing and has that mean ε, and the sunlight is AM1.5G. The sphere is far smaller than the wavelength, and a value for a range is a mean over photon energy.", "r²SCAN puts the filled d bands of Cu too high, so any transitions from them begin too low, in a true metal by some tenths of an eV.", "The lowest plasmon is taken as the first energy at which ε₁ rises through zero with an ε₂ under 2, or under 5 if that zero is sharp. The strongest peak of energy loss can lie far higher. Over 8 eV ε₁ often grazes zero, so the plasmon can be many eV wide, and another zero could have counted. Its energy hasn't been tested against measurement."], "values": {"unscreened_plasma_energy_of_free_electrons_eV": 4.99, "least_unscreened_plasma_energy_over_polarisations_eV": 4.33, "polarisation_of_plasmon_and_onset": "along a", "lowest_plasmon_eV": 11.42, "interband_onset_eV": null, "reflectance_percent": {"450 nm": 67, "550 nm": 73, "633 nm": 74, "650 nm": 73}, "permittivity_at_633_nm": {"ε1": -20, "ε2": 31}, "interband_ε2": {"0.5 eV": 47, "0.75 eV": 53, "1 eV": 43, "1.25 eV": 53, "1.5 eV": 45, "2 eV": 29, "3 eV": 12, "5 eV": 4.0}, "plasmonic_quality_−ε1/ε2_at_633_nm": 0.64, "colour_CIELAB": {"L*": 88, "a*": -1, "b*": 4, "C*": 4}, "sunlight_absorbed_by_an_opaque_piece_percent": 30, "daylight_through_a_10_nm_film_percent": 16, "width_of_hyperbolic_range_eV": 0.0, "absorption_of_a_small_sphere_in_water_um2_per_um3": {"400 to 700 nm": 12, "700 to 1350 nm": 2.9}, "mean_interband_ε2_from_800_to_2500_nm": 49}, "structure": {"cell": {"a": 4.387, "b": 7.784, "c": 10.741}, "sites": [["Sr", "2a", 0, 0, 0], ["Cu", "4j", 0.5, 0, 0.2568], ["In", "2d", 0.5, 0, 0.5], ["In", "8l", 0, 0.1961, 0.347]], "relaxed_in": "r²SCAN", "starting_structure": "a guess, made by putting other elements into a known structure and scaling its cell"}, "ground_state": {"method": "r²SCAN", "program": "dft", "energy_above_hull_meV_per_atom": 22, "magnetic_order": "none"}, "notes_on_the_results": {"notes": ["The free electrons' plasma energy is 4.99 eV (5.9 along a, 4.3 along b and 4.7 along c). The plasmon is given for light polarised along a, where the crystal conducts best. With the transitions between bands, the lowest plasmon lies at 11.42 eV, where that polarisation's ε₁ rises through zero and ε₂, with the free electrons' part, is 0.32.", "Up to 8 eV, the mean ε₂ of the transitions between bands has a local peak of 53 at 1.3 eV. For light polarised along a, the ε₂ of the transitions between bands is already over 1 at 0.3 eV, the lowest energy that is looked at, so no onset is given. A clear window, in which it stays under 1 just above the plasmon, is looked for only where the plasmon lies under 5 eV.", "At 633 nm, depending on the polarisation, it reflects 75% along a, 70% along b and 76% along c, a contrast of 6 points.", "The absorption of a small sphere of it in water has no strong, clear peak between 0.5 and 5 eV, but rises to 118 μm² per μm³ by 5 eV. The sphere's plasmon needs ε₁ near −3.5 and a small ε₂.", "From 0.86 eV to 1.57 eV, ε₁ is negative for one polarisation and positive for another. But to count as hyperbolic it has to be larger in size than ε₂ in both, and no such range is 0.05 eV wide. Within that stretch it comes nearest at 1.00 eV, where ε is −19 + 46i along a, 14 + 30i along b and 0.13 + 62i along c."]}, "run_times": {"this_property": ["r²SCAN single point with independent-particle optics (8 atoms, 320 k-points, 80-point k-mesh for the optics, 115 bands, k·p interpolation between the k-points): 92 s on 4 vCPUs (Intel Xeon)."]}}